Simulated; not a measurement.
{"material": "amorphous Ga₁₇Se₈₃", "nominal_atomic_percent": {"Ga": 17.0, "Se": 83.0}, "how_its_cells_were_made": "A learned potential (a NEP) cooled 6 melts of about 100 atoms (starting temperature 1200 K) at 0.7 K/ps, under 0.3 GPa, and another, PET-MAD, annealed them. VASP, in r²SCAN+rVV10 without spin, then relaxed each glass's atoms and volume at 0 K. The melts were cooled under a load, which was chosen to bring six trial glasses near their measured densities. So fast a quench leaves more disorder than a real glass has, and the composition may really crystallise or unmix.", "cell": "Number 3 of 6. One cell's values scatter about the glass's.", "atoms_in_the_cell": {"Ga": 18, "Se": 85}, "structure": {"method": "A learned potential's quench, last relaxed in r²SCAN+rVV10 by our DFT code.", "cubic_cell_side_angstrom": 14.308, "positions_angstrom": {"Ga": [[7.2, 12.95, 2.27], [7.25, 7.53, 14.04], [12.86, 4.92, 6.13], [11.04, 13.31, 2.49], [5.32, 1.94, 1.37], [2.5, 10.28, 13.41], [11.08, 1.65, 5.43], [4.44, 13.13, 14.15], [7.66, 3.8, 5.25], [13.51, 11.72, 0.65], [9.43, 5.93, 11.44], [5.39, 9.75, 1.72], [11.91, 6.11, 9.39], [2.43, 11.34, 3.07], [7.84, 3.9, 13.91], [14.06, 13.61, 3.92], [10.03, 3.8, 8.24], [10.55, 3.75, 3.01]], "Se": [[1.39, 2.23, 1.42], [3.25, 2.44, 12.46], [0.56, 7.3, 12.34], [10.07, 9.42, 13.04], [7.22, 5.54, 10.57], [11.43, 10.84, 1.95], [3.49, 7.27, 8.16], [9.94, 8.67, 5.21], [0.62, 11.52, 4.61], [10.4, 11.99, 8.34], [12.74, 9.17, 7.56], [12.49, 3.93, 14.01], [12.79, 7.48, 13.47], [1.55, 1.31, 13.45], [11.7, 13.65, 4.81], [5.07, 6.58, 13.48], [3.8, 3.8, 9.37], [5.06, 10.07, 8.97], [14.12, 13.49, 8.0], [8.02, 6.06, 4.45], [5.81, 13.71, 8.55], [8.33, 11.19, 9.19], [9.61, 10.98, 0.45], [9.12, 14.16, 1.39], [6.28, 11.65, 0.44], [11.33, 13.06, 12.45], [2.66, 6.91, 3.14], [9.05, 2.17, 4.12], [7.86, 7.87, 8.24], [5.4, 12.57, 6.51], [1.1, 5.48, 4.01], [7.71, 1.88, 10.86], [0.03, 4.09, 7.83], [8.01, 9.34, 6.4], [13.08, 1.45, 10.57], [7.35, 8.42, 1.94], [8.07, 11.75, 4.17], [10.74, 1.61, 7.74], [13.27, 7.13, 1.41], [13.8, 6.88, 5.03], [7.85, 9.17, 12.3], [12.19, 10.88, 9.25], [9.02, 2.14, 12.84], [3.7, 0.13, 9.15], [2.94, 10.91, 8.49], [12.51, 0.77, 12.72], [4.09, 4.65, 5.77], [2.07, 3.98, 10.92], [0.55, 14.26, 10.06], [1.08, 9.47, 11.66], [3.79, 8.61, 0.31], [8.13, 12.39, 11.21], [4.39, 6.78, 4.85], [10.91, 4.13, 10.51], [5.61, 0.81, 13.63], [14.27, 6.11, 9.05], [10.98, 2.58, 0.97], [6.86, 3.71, 1.72], [9.97, 6.03, 3.12], [1.86, 8.85, 7.7], [14.11, 4.83, 1.09], [5.44, 3.03, 4.74], [13.3, 13.96, 1.55], [7.45, 13.46, 5.62], [6.05, 4.52, 12.33], [4.89, 9.06, 11.06], [9.19, 5.96, 13.87], [1.12, 10.39, 1.18], [3.26, 13.53, 2.0], [5.24, 0.04, 3.11], [6.52, 6.13, 7.39], [7.6, 3.87, 7.7], [4.37, 10.24, 3.82], [11.76, 10.05, 5.66], [3.14, 2.07, 7.95], [1.23, 1.0, 4.77], [14.14, 1.15, 6.64], [12.58, 3.25, 4.36], [10.85, 5.78, 7.13], [3.7, 6.98, 10.5], [3.35, 3.4, 1.62], [3.14, 12.32, 12.41], [13.03, 11.42, 12.65], [8.93, 0.08, 10.1], [10.64, 7.77, 10.51]]}}, "density": {"method": "The volume that VASP's r²SCAN+rVV10 gave after the learned potential's quench.", "known_error": "It was about 4% under the measured density in 32 chalcogenide glasses and films.", "g_per_cm3": 4.52}, "thermal_conductivity": {"method": "Calculated by the harmonic theory of Allen and Feldman, in r²SCAN+rVV10 without spin, by our plane-wave PAW DFT code. That relaxed the cell's atoms again at its volume, to 0.003 eV/Å, and found its force constants by perturbation theory, at 420 eV and Γ. They were interpolated to 4×4×4 wavevectors. The long-ranged forces of the Born charges are left out in this cell, where the filled and empty levels at that k-point, which may be a defect's, lie within 0.5 eV, and the levels there are smeared by 0.05 eV. A mode's diffusivity sums its couplings to the others by the heat flux, and we gave that sum's delta function a Gaussian's standard deviation of 0.36 meV, which is four spacings of the lower half of the modes. The modes have Bose–Einstein statistics, and the structure is frozen at every temperature. Anharmonicity, the long free paths of sound waves, any electrons' heat and a film's interfaces are left out.", "known_error": "It usually reads low, and it failed its check on changes. For about 35 chalcogenide glasses and films at room temperature, it gave a median of about 0.75 of the measured value, and 0.6 to 1.15 for eight in ten. Most bulk selenides read about 0.7, as did Ge₂Sb₂Te₅, the best-measured film, while one laboratory's films and two Te-rich glasses mostly read high. It followed the changes among bulk Ge–Ga–Se glasses, but among like tellurides it did worse than assuming none. Other temperatures are unchecked, and many such glasses soften or crystallise below 600 K.", "at_300_k_w_per_m_k": 0.153, "along_x_y_and_z_at_300_k_w_per_m_k": [0.153, 0.166, 0.139], "by_temperature_w_per_m_k": {"100 K": 0.139, "150 K": 0.147, "200 K": 0.15, "250 K": 0.152, "300 K": 0.153, "400 K": 0.153, "500 K": 0.154, "600 K": 0.154}}, "run_times": ["r²SCAN+rVV10 relaxation, perturbation theory and Allen–Feldman sums in our DFT code (103 atoms): 3,646 s on 16 vCPUs (AMD EPYC)."]}